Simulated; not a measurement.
{"formula": "MgInAlTe4", "space_group": "I-4", "property": "point defect", "of": {"defect": "Sc on Mg's site"}, "method": {"name": "HSE06 supercell at one k-point, with the atoms held where r²SCAN+rVV10 left them after a search in PBEsol, and corrected for its size", "program": "VASP 6.6.1, with our DFT code for the band gap and the permittivities, and pydefect 0.10.1 for the correction"}, "notes": ["Charges from +1 to −3 were calculated, in a supercell of 56 atoms whose images lie 12.4 Å apart. There, at one mean-value k-point, away from Γ, VASP relaxed 23 defect structures with PBEsol, and then, with r²SCAN+rVV10, the best at each charge that the defect held. A relaxation stops, often at its first step in the second functional, once it is predicted to gain under 4 meV more in the first or 8 meV in the second, and that gain is counted. One that runs out of steps may have up to 50 meV left. The size correction (after Kumagai and Oba) uses a static permittivity of 9.2 to 10.1 by axis.", "Where Sc has a partly filled d or f shell, its levels are less sure, since its structures and spins come from semilocal functionals, and a hybrid too can misplace such a shell.", "Only the nearest neighbours are listed, so longer bonds may be left out.", "The remaining notes are on the crystal's structure and ground state.", "The gap in r²SCAN+rVV10 is typically 20 to 30% too narrow, by our tests.", "With spin–orbit coupling a gap in r²SCAN+rVV10 is usually too narrow, so it needn't be nearer the real one than the gap without."], "caution": "Some of these results are doubtful; see the notes after them.", "structure": {"cell": {"a": 6.198, "c": 12.212}, "sites": [["Mg", "2a", 0, 0, 0], ["In", "2c", 0, 0.5, 0.25], ["Al", "2b", 0, 0, 0.5], ["Te", "8g", 0.2144, 0.2608, 0.6303]], "relaxed_in": "r²SCAN+rVV10", "starting_structure": "a calculated one, made by putting other elements into a structure from the Materials Project or the Crystallography Open Database and relaxing it with the learned potential PET-OMat"}, "values": {"host_band_gap_eV": 2.18, "stable_charges": [1, 0, -1], "transition_levels": [{"charges": "+1/0", "above_valence_band_eV": 1.7, "below_conduction_band_eV": 0.48}, {"charges": "0/-1", "above_valence_band_eV": 1.91, "below_conduction_band_eV": 0.27}]}, "ground_state": {"method": "r²SCAN+rVV10", "program": "our DFT code", "energy_above_hull_meV_per_atom": 0, "magnetic_order": "none"}, "notes_on_the_results": {"notes": ["VASP then ran HSE06 on five of the defect's structures and on the perfect cell, with the atoms held. Those are the states that were stable in r²SCAN or might become so, with any other spin that lay lowest in PBEsol but that neither of the two could hold, and the hybrid hasn't tested any other charge. The valence-band top is the perfect cell's highest level, moved by r²SCAN's step from its k-point to the true top, and the gap of 2.2 eV is HSE06's by our DFT code. These values leave out spin–orbit coupling, which narrows the ground state's gap by 0.24 eV.", "As the Fermi level rises through the gap, the defect's charge goes from +1 to 0, then −1. (+1/0) lies 1.70 eV above the valence-band top and 0.48 eV below the conduction-band bottom. (0/−1) lies 1.91 eV above the valence-band top and 0.27 eV below the conduction-band bottom.", "Counting from the valence-band top, the study from r²SCAN+rVV10's energies, in the same gap, has (+1/0) at 1.67 eV; (0/−1) at 1.85 eV. That study's energy at a charge of 0 isn't plain r²SCAN's, whose self-interaction tends to spread a carrier. The trapped electron's energy is taken from its orbital, as calculated in the same structure without that carrier.", "At a charge of +1, it has 4 Te at 2.82 Å, where Mg had 4 Te at 2.80 Å. At a charge of 0, with one unpaired electron and 86% of the atoms' spin on one Sc, it has 4 Te at 2.85 Å, where Mg had 4 Te at 2.80 Å. At a charge of −1, it has 4 Te at 2.78 to 2.97 Å and 1 In at 3.04 Å, where Mg had 4 Te at 2.80 Å, and lies 0.5 Å off the site, and one In atom has moved 1.1 Å towards the defect's site.", "With self-interaction taken out, the study in r²SCAN traps an electron 0.51 eV from the conduction-band bottom, at a charge of 0. Methods can differ by half an eV or more on such a carrier, even on one structure.", "The charge 0 is stable by only 0.10 eV, which is within this method's error, so it may not be stable at all."], "on_the_method": {"known_error": "Twenty donors' levels were 0.13 eV from measured ones on average, but the eight deeper than 0.1 eV were 0.3 off and the worst 1.2."}}, "run_times": {"this_property": ["Our DFT code, r²SCAN single point, 2 runs (7 atoms): 9 s (36 k-points) and 17 s (200 k-points) on 4 vCPUs (AMD EPYC).", "Our DFT code, r²SCAN single point with band energies, 2 runs (7 atoms, 36 k-points): 12 s (bands at 27 k-points) and 20 s (bands at 62 k-points) on 4 vCPUs (AMD EPYC).", "Our DFT code, HSE06 single point with band energies (7 atoms, 4×4×4 k-mesh, bands at 2 k-points): 43 s on 16 vCPUs (AMD EPYC).", "Our DFT code, r²SCAN single point with band energies (7 atoms, 75 k-points, bands at 4 k-points): 11 s on 4 vCPUs (Intel Xeon 6975P-C).", "Our DFT code, r²SCAN DFPT Γ-point phonons, permittivity and Born charges with their ground state (7 atoms, 75 k-points, 7×7×7 k-mesh for the density and further k-points of its own for the field's response): 2.9 min on 4 vCPUs (AMD EPYC).", "pydefect, finite-size charge corrections, 36 runs: 2 to 3 s each on 4 vCPUs, summing to 91 s.", "Its runs, timed or not, include those on the perfect crystal, and the semilocal search for the defect's structures."]}}